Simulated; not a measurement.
{"material": "amorphous B₄₁Al₄₀Si₁₉ oxide", "family": "silicate glasses and oxynitrides", "design": {"base": "B", "second": "Si", "second_percent": 19, "third": "Al", "third_percent": 40, "fourth": null, "fourth_percent": 0, "nitrogen": 0}, "nominal_atomic_percent": {"Al": 15.41, "B": 15.8, "O": 61.46, "Si": 7.32}, "method": "One cell of this glass, which learned potentials quenched from the melt and DFT then relaxed. One cell's values scatter about the glass's. Springs kept the hot anions from pairing. So fast a quench leaves more disorder than a real glass has, and the composition may really crystallise or unmix. VASP then calculated the cells in r²SCAN+rVV10 at one k-point, without spin. A cell counts as relaxed if no force is over 0.15 eV/Å. A learned potential proposes how the ions follow a strain or a field, and directions in which it slides are pinned. That can leave one cell's modulus a fifth too high. The moduli are Voigt's averages, an upper bound. Neighbours are counted within 1.32 times the cation's usual distance to its three nearest anions, and their means are over the cations. The mean bond length averages each kind of bond's median. The formation energy is from the elements' crystals and molecules, whose runs had their own cutoff and k-meshes, with no correction. The electrons' responses are plain r²SCAN's. The spectrum is of independent electrons on a finer mesh, with the empty bands raised by HSE06's shift. Tauc's line is fitted where α is 30,000 to 200,000 per cm, and no gap is given where it ends well below the cells' lowest transitions. The index is at 633 nm, from ε∞ in a finite field, with that spectrum's dispersion.", "check_against_measurements": {"summary": "Against measurements on dense films and bulk glasses of oxides and oxynitrides, this method's mean error, and its root-mean-square error in a change, were: density 1% low and 5% (45 cases); Young's modulus 18% low and 21% (29 cases); index 1% high and 3% (34 cases); dielectric constant κ 3% low and 37% (76 cases); Tauc gap 13% low and 23% (31 cases, and 1 with no value). Over amorphous materials of all sorts, they were 1% high and 2% for 50 bond lengths, and 1% high and 13% for 53 coordination numbers. No formation energy or thermal conductivity was compared.", "properties": {"density": {"bar": "met", "least_change_taken_as_resolved": "12%"}, "Young's modulus": {"bar": "missed, with an error in a change of 21% (23% among films), against a bar of 11% and 64% for predicting no change", "least_change_taken_as_resolved": "26%"}, "refractive index": {"bar": "missed, with an error in a change of 4.1% among films, against a bar of 3.5% and 19% for predicting no change", "least_change_taken_as_resolved": "7%"}, "dielectric constant κ": {"bar": "missed, with an error in a change of 37% (45% among films), against a bar of 15% and 90% for predicting no change", "least_change_taken_as_resolved": "57%"}, "Tauc gap": {"bar": "missed, with an error in a change of 23%, against a bar of 9% and 39% for predicting no change", "least_change_taken_as_resolved": "26%"}, "mean bond length": {"bar": "missed, with an error in a change of 2.7% among films, against a bar of 2% and 22% for predicting no change", "least_change_taken_as_resolved": "4%"}, "mean coordination number": {"bar": "missed, with an error in a change of 13% (15% among films), against a bar of 10% and 69% for predicting no change", "least_change_taken_as_resolved": "17%"}}}, "atoms_in_the_cell": {"Al": 15, "B": 15, "O": 61, "Si": 8}, "density_g_per_cm3": 2.516, "youngs_modulus_gpa": 83.88, "mean_coordination": 3.868, "mean_bond_length_angstrom": 1.621, "formation_energy_ev_per_atom": -2.867, "bulk_modulus_gpa": 63.417, "shear_modulus_gpa": 32.777, "failures": [], "structure_from_the_learned_potential": {"cubic_cell_side_angstrom": 10.531, "positions_angstrom": {"Al": [[0.674, 1.12, 2.081], [10.169, 7.966, 6.137], [8.65, 4.506, 8.89], [8.027, 4.173, 1.42], [1.79, 7.374, 0.535], [6.477, 6.181, 2.309], [2.232, 8.549, 5.277], [5.917, 10.345, 4.259], [5.3, 7.173, 4.661], [1.66, 5.295, 5.306], [1.992, 1.146, 9.474], [4.954, 0.641, 0.012], [6.893, 9.289, 10.069], [6.37, 2.995, 3.472], [3.209, 6.949, 3.005]], "B": [[3.674, 9.199, 9.986], [5.672, 9.117, 6.632], [8.586, 10.404, 3.421], [8.225, 6.818, 4.598], [4.395, 4.971, 6.368], [0.161, 2.578, 4.829], [10.336, 0.245, 5.39], [1.546, 5.446, 8.066], [10.136, 6.751, 8.655], [1.952, 5.139, 2.284], [1.436, 3.009, 3.267], [6.896, 2.213, 5.78], [1.69, 9.284, 2.635], [5.772, 6.748, 7.507], [1.299, 10.08, 7.221]], "O": [[7.396, 2.32, 2.073], [9.274, 0.027, 4.575], [9.143, 0.344, 2.201], [6.805, 4.498, 2.668], [8.279, 4.729, 7.237], [1.648, 3.861, 2.175], [5.397, 6.131, 6.28], [4.737, 4.143, 9.864], [7.135, 1.877, 7.054], [0.048, 7.418, 0.754], [1.506, 9.45, 3.959], [9.632, 3.667, 1.061], [5.076, 9.256, 10.146], [8.776, 5.559, 4.775], [6.074, 6.033, 8.586], [0.09, 2.332, 3.277], [9.684, 7.559, 7.734], [4.289, 1.565, 1.275], [8.061, 8.237, 0.19], [1.317, 3.531, 4.632], [0.894, 6.366, 8.901], [8.773, 1.494, 10.473], [1.112, 7.185, 5.581], [5.838, 6.234, 0.661], [6.712, 0.131, 0.729], [4.881, 6.489, 3.049], [8.327, 6.053, 1.576], [2.495, 5.913, 1.295], [7.058, 3.526, 5.249], [9.937, 3.352, 9.027], [1.165, 10.075, 1.694], [3.403, 5.174, 5.555], [0.095, 9.752, 6.333], [2.778, 5.141, 8.552], [2.272, 1.774, 2.988], [6.52, 1.431, 4.742], [5.563, 1.448, 9.122], [4.629, 3.972, 7.253], [2.888, 8.137, 9.949], [4.652, 2.857, 3.511], [9.545, 3.144, 5.391], [4.416, 0.191, 3.513], [5.783, 8.843, 5.29], [3.245, 0.001, 9.989], [7.335, 9.947, 3.334], [7.349, 4.331, 10.159], [1.924, 5.796, 3.518], [5.505, 10.42, 6.928], [0.813, 1.752, 0.288], [9.175, 6.146, 9.542], [1.003, 4.989, 6.933], [1.067, 0.29, 8.284], [8.823, 7.9, 5.07], [7.402, 10.129, 8.627], [0.522, 1.362, 5.494], [2.856, 2.51, 8.87], [3.601, 7.758, 4.597], [2.402, 9.472, 6.76], [5.779, 8.11, 7.554], [7.006, 6.912, 3.948], [2.415, 8.222, 2.096]], "Si": [[8.507, 4.291, 5.731], [9.971, 2.61, 10.434], [9.054, 7.032, 0.493], [3.713, 3.817, 8.644], [7.945, 1.036, 1.244], [5.917, 5.214, 9.995], [3.925, 1.593, 2.828], [6.443, 0.724, 8.018]]}}, "structure_relaxed_by_dft": {"cubic_cell_side_angstrom": 10.527, "positions_angstrom": {"Al": [[0.644, 1.116, 2.072], [10.169, 7.957, 6.139], [8.627, 4.513, 8.884], [8.021, 4.17, 1.428], [1.786, 7.363, 0.525], [6.469, 6.178, 2.309], [2.232, 8.549, 5.274], [5.923, 10.341, 4.252], [5.295, 7.176, 4.656], [1.668, 5.291, 5.302], [1.984, 1.151, 9.481], [4.954, 0.648, 0.008], [6.889, 9.289, 10.067], [6.361, 2.995, 3.472], [3.206, 6.944, 3.005]], "B": [[3.669, 9.198, 9.98], [5.677, 9.116, 6.634], [8.595, 10.4, 3.414], [8.221, 6.824, 4.584], [4.404, 4.957, 6.363], [0.163, 2.583, 4.847], [10.331, 0.243, 5.4], [1.552, 5.446, 8.063], [10.137, 6.749, 8.667], [1.946, 5.126, 2.276], [1.434, 2.994, 3.271], [6.904, 2.209, 5.775], [1.686, 9.279, 2.625], [5.779, 6.738, 7.502], [1.309, 10.074, 7.226]], "O": [[7.398, 2.319, 2.086], [9.285, 0.021, 4.565], [9.153, 0.354, 2.187], [6.792, 4.496, 2.667], [8.267, 4.753, 7.231], [1.645, 3.844, 2.173], [5.404, 6.123, 6.272], [4.729, 4.144, 9.875], [7.154, 1.876, 7.049], [0.045, 7.419, 0.758], [1.508, 9.443, 3.955], [9.628, 3.67, 1.065], [5.076, 9.256, 10.141], [8.767, 5.558, 4.756], [6.077, 6.017, 8.58], [0.08, 2.32, 3.284], [9.7, 7.563, 7.744], [4.295, 1.567, 1.277], [8.052, 8.238, 0.201], [1.317, 3.53, 4.639], [0.897, 6.351, 8.921], [8.756, 1.513, 10.462], [1.115, 7.182, 5.576], [5.842, 6.251, 0.658], [6.706, 0.138, 0.724], [4.874, 6.484, 3.045], [8.32, 6.045, 1.583], [2.479, 5.901, 1.283], [7.058, 3.528, 5.243], [9.925, 3.369, 9.017], [1.158, 10.072, 1.686], [3.41, 5.155, 5.552], [0.105, 9.739, 6.333], [2.792, 5.144, 8.537], [2.264, 1.755, 2.987], [6.525, 1.428, 4.735], [5.562, 1.461, 9.116], [4.64, 3.959, 7.255], [2.878, 8.136, 9.939], [4.641, 2.859, 3.514], [9.541, 3.153, 5.4], [4.418, 0.187, 3.512], [5.787, 8.842, 5.287], [3.245, 0.01, 9.989], [7.34, 9.944, 3.324], [7.342, 4.328, 10.163], [1.926, 5.787, 3.515], [5.509, 10.421, 6.93], [0.801, 1.75, 0.284], [9.162, 6.144, 9.549], [0.997, 5.003, 6.928], [1.066, 0.289, 8.289], [8.825, 7.899, 5.072], [7.407, 10.131, 8.631], [0.516, 1.365, 5.515], [2.845, 2.514, 8.874], [3.598, 7.756, 4.598], [2.415, 9.47, 6.757], [5.78, 8.103, 7.556], [7.0, 6.922, 3.934], [2.416, 8.214, 2.087]], "Si": [[8.502, 4.302, 5.727], [9.964, 2.623, 10.423], [9.045, 7.029, 0.504], [3.718, 3.812, 8.646], [7.941, 1.041, 1.241], [5.911, 5.216, 9.998], [3.918, 1.59, 2.829], [6.451, 0.733, 8.015]]}}, "run_times": ["melt and quench on the learned potential PET-MAD-S 1.6 (with VASP's single points, to correct its pressure), 6 runs (99 to 101 atoms): 6,199 to 8,592 s each on 4 vCPUs (AMD EPYC).", "r²SCAN+rVV10 relaxation in VASP, 6 runs (99 to 101 atoms): 254 to 431 s each on 16 vCPUs (AMD EPYC, Intel Xeon).", "r²SCAN response to a field in VASP, 4 runs (99 to 101 atoms): 436 to 1,701 s each on 16 vCPUs (AMD EPYC, Intel Xeon).", "r²SCAN+rVV10 force constants in VASP, 4 runs (99 to 101 atoms): 443 to 1,236 s each on 16 vCPUs (AMD EPYC, Intel Xeon).", "r²SCAN+rVV10 elastic constants in VASP, 6 runs (99 to 101 atoms): 552 to 971 s each on 16 vCPUs (AMD EPYC, Intel Xeon).", "HSE06 levels in VASP, 4 runs (99 to 101 atoms): 74 to 173 s each on 16 vCPUs (AMD EPYC, Intel Xeon).", "r²SCAN optical spectrum in VASP, 4 runs (99 to 101 atoms): 297 to 884 s each on 16 vCPUs (AMD EPYC, Intel Xeon).", "r²SCAN response to a field in VASP (again, by damped steps, as the Born charges had missed their sum rule) (101 atoms): 1,080 s on 16 vCPUs (Intel Xeon)."]}